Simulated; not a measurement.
{"formula": "Pt2ScO6", "space_group": "P-31m", "property": "optical response and colour of a metal", "method": {"name": "r²SCAN", "program": "dft", "known_error": "In our tests on 21 metals, its reflectance near 633 nm missed the measured one by 4 percentage points in the median, but by 19 to 28 in copper, TiN and AuAl₂, and in an earlier test by 38 in VN."}, "notes": ["The spectrum is that of independent particles, without local fields or spin–orbit coupling. The free electrons' damping isn't calculated, but taken as 0.1 eV. The transitions between bands are smeared by 0.1 eV, and their lifetimes, which would smooth peaks and dips, are left out.", "A reflectance is a flat surface's at normal incidence, and the colour is that of its mirror reflection in daylight. They and ε are means over polarisations. The film is free-standing and has that mean ε, and the sunlight is AM1.5G. The sphere is far smaller than the wavelength, and a value for a range is a mean over photon energy.", "These are the figures of the magnetic order that is given, and can change much with that order. The plasma energy and colour can be far off if the moments are false.", "The lowest plasmon is taken as the first energy at which ε₁ rises through zero with an ε₂ under 2, or under 5 if that zero is sharp. The strongest peak of energy loss can lie far higher. Over 8 eV ε₁ often grazes zero, so the plasmon can be many eV wide, and another zero could have counted. Its energy hasn't been tested against measurement.", "The remaining notes are on the crystal's structure and ground state.", "Without a U, r²SCAN can turn an insulating oxide or halide with moments into a metal.", "r²SCAN can give a metal moments that are too large, or that the real one lacks, and can choose the wrong order."], "caution": "The crystal's structure or ground state is in some doubt; see the notes after the results.", "values": {"unscreened_plasma_energy_of_free_electrons_eV": 1.53, "least_unscreened_plasma_energy_over_polarisations_eV": 1.31, "polarisation_of_plasmon_and_onset": "along c", "lowest_plasmon_eV": 10.22, "interband_onset_eV": null, "reflectance_percent": {"450 nm": 25, "550 nm": 22, "633 nm": 18, "650 nm": 18}, "permittivity_at_633_nm": {"ε1": 6.1, "ε2": 0.95}, "interband_ε2": {"0.5 eV": 7.3, "0.75 eV": 6.1, "1 eV": 3.3, "1.25 eV": 0.63, "1.5 eV": 0.93, "2 eV": 0.73, "3 eV": 3.2, "5 eV": 8.8}, "colour_CIELAB": {"L*": 54, "a*": -5, "b*": -5, "C*": 7}, "sunlight_absorbed_by_an_opaque_piece_percent": 79, "daylight_through_a_10_nm_film_percent": 80, "width_of_hyperbolic_range_eV": 0.0, "absorption_of_a_small_sphere_in_water_um2_per_um3": {"400 to 700 nm": 4.0, "700 to 1350 nm": 4.6}, "mean_interband_ε2_from_800_to_2500_nm": 3.6}, "structure": {"cell": {"a": 5.151, "c": 4.454}, "sites": [["Pt", "2c", "1/3", "2/3", 0], ["Sc", "1b", 0, 0, 0.5], ["O", "6k", 0.3456, 0, 0.2375]], "relaxed_in": "r²SCAN", "starting_structure": "a calculated one from the Alexandria database"}, "ground_state": {"method": "r²SCAN", "program": "dft", "energy_above_hull_meV_per_atom": 93, "magnetic_order": "ferromagnetic"}, "notes_on_the_results": {"notes": ["The free electrons' plasma energy is 1.53 eV (1.3 across c and 1.9 along c). The plasmon is given for light polarised along c, where the crystal conducts best. That polarisation's ε₁ first rises through zero at 0.67 eV, but with an ε₂ of 3.5 that is too damped to count as a plasmon. With such a loss a zero counts only if its width is under a fifth of its energy, and this one's width is 0.26 eV, which depends on the assumed damping. The lowest zero that is sharp, or has little loss, is the plasmon at 10.22 eV.", "Up to 8 eV, the mean ε₂ of the transitions between bands has local peaks of 1.1 at 1.8 eV, 4.3 at 3.3 eV and 11 at 6.3 eV. For light polarised along c, the ε₂ of the transitions between bands is already over 1 at 0.3 eV, the lowest energy that is looked at, so no onset is given. But it falls under 1 higher up. Counting only energies below 5 eV, it stays there longest from 1.26 eV, and that stretch ends at 2.46 eV. A clear window, in which it stays under 1 just above the plasmon, is looked for only where the plasmon lies under 5 eV.", "At 633 nm, depending on the polarisation, it reflects 20% across c and 15% along c, a contrast of 5 points.", "Between 0.5 and 5 eV, a small sphere of it in water absorbs with its most prominent peak at 0.98 eV, where its cross-section for each volume is 13 μm² per μm³ and ε is 0.29 + 4.1i for the polarisation that absorbs most. By 5 eV that cross-section has risen further, to 23. The sphere's plasmon needs ε₁ near −3.5 and a small ε₂.", "From 6.40 eV to 8 eV, the highest that is looked at, ε₁ is negative for one polarisation and positive for another, and that is the widest of several such stretches. But to count as hyperbolic it has to be larger in size than ε₂ in both, and no such range is 0.05 eV wide. Within that stretch it comes nearest at 6.94 eV, where ε is −2.7 + 3.7i across c and 2.5 + 3.6i along c.", "The remaining notes are on the crystal's structure and ground state.", "The Pt ions lie on a symmetry axis and, by a rough count from the net moment, may have their d level partly filled. Uniform strains that split it led to no clearly lower state, but no run started from a Jahn–Teller distortion that alternates from ion to ion. So r²SCAN could have missed a gap that needs such a distortion, or an order of the orbitals or charges.", "Spin–orbit coupling takes the ground state's density of states at the Fermi level from 0.48 to 0.63 per eV per atom. So large a change may come from a sharp peak, and is then unreliable."]}, "run_times": {"this_property": ["r²SCAN single point with independent-particle optics (9 atoms, 1,100 k-points, 91 bands, k·p interpolation between the k-points, spin-polarised): 42 s on 16 vCPUs (Intel Xeon)."]}}